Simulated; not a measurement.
{"formula": "Hf3RhPd2Ga3", "space_group": "P-6", "property": "relaxed structure and formation energy", "method": {"name": "r²SCAN", "program": "dft", "known_error": "On alloys and other crystals with few anions or none in our tests, it missed measured formation enthalpies by 0.05 eV per atom and volumes by 1.5% on average. Its competing phases and elements may have used any of our builds. Put on one zero, their energies agreed within 0.13 meV per atom in nine of ten, but about one magnetic run in fifty ended in another state."}, "notes": ["A learned potential took the relaxation's first steps, and DFT finished it. No distortion of lower symmetry was looked for, except any that an order of spins or orbitals brings, so the crystal may be unstable against one.", "The values with spin–orbit coupling rest on a further run, with no atom moved. All the others leave it out.", "The hull is built from a list of measured and predicted phases of these elements, in the same method. Most of those were relaxed by a learned potential and then loosely by DFT, which in a few left the potential's cell as it was.", "In our tests the cohesive energies of 22 transition metals missed by 0.4 eV per atom on average, and a compound carries its elements' errors in proportion.", "The states at the Fermi level are averaged over about 0.1 eV.", "A label such as Pd1 counts that element's sites, in the structure's order.", "Our list of phases has no other structure of this formula, so none was compared."], "values": {"formation_energy_eV_per_atom": -0.813, "energy_above_hull_meV_per_atom": 0, "cohesive_energy_eV_per_atom": 5.4, "band_gap_eV": 0.0, "states_at_fermi_level_per_eV_per_atom": 0.22, "unenhanced_sommerfeld_coefficient_mJ_per_K2_per_mol_of_atoms": 0.52, "density_g_per_cm3": 11.6, "volume_Å3_per_atom": 16.87, "magnetic_order": "none", "formation_energy_with_spin_orbit_eV_per_atom": -0.813, "band_gap_with_spin_orbit_eV": 0.0, "states_at_fermi_level_with_spin_orbit_per_eV_per_atom": 0.23, "dimensions_of_bonding": 3, "is_polar": false, "nearest_neighbours_Å": {"Pd–Ga": 2.58, "Rh–Ga": 2.68, "Hf–Rh": 2.74}, "neighbours": {"Hf": "2 Rh at 2.74 Å, 3 Pd (2 at 2.83 and 1 at 2.86 Å), 6 Ga (2 at 2.94, 2 at 3.02 and 2 at 3.05 Å) and 2 Hf at 3.35 Å", "Rh": "3 Ga at 2.68 Å and 6 Hf at 2.74 Å", "Pd1": "6 Ga at 2.58 Å and 3 Hf at 2.86 Å", "Pd2": "3 Ga at 2.64 Å, 6 Hf at 2.83 Å and 2 Pd at 3.35 Å", "Ga": "3 Pd (2 at 2.58 and 1 at 2.64 Å), 1 Rh at 2.68 Å and 6 Hf (2 at 2.94, 2 at 3.02 and 2 at 3.05 Å)"}, "shortest_distances_of_other_pairs_Å": {"Rh–Rh": 3.35, "Ga–Ga": 3.35}, "lowest_mixture_of_other_formulas": [{"formula": "HfPdGa", "space_group": "P-62c", "share_of_atoms": 0.667, "formation_energy_eV_per_atom": -0.749, "structure_is_from": "the Materials Project"}, {"formula": "HfRhGa", "space_group": "P-62m", "share_of_atoms": 0.333, "formation_energy_eV_per_atom": -0.873, "structure_is_from": "the Materials Project"}], "energy_above_that_mixture_meV_per_atom": -23}, "structure": {"cell": {"a": 7.235, "c": 3.349}, "sites": [["Hf", "3j", 0.3238, 0.0564, 0], ["Rh", "1b", 0, 0, 0.5], ["Pd", "1c", "1/3", "2/3", 0], ["Pd", "1f", "2/3", "1/3", 0.5], ["Ga", "3k", 0.0595, 0.6629, 0.5]], "relaxed_in": "r²SCAN", "before_relaxation": {"source": "a guess, made by putting other elements into another crystal's structure, and relaxing or resizing it with learned potentials", "space_group": "P-6", "cell": {"a": 7.235, "c": 3.346}, "sites": [["Hf", "3j", 0.3225, 0.0569, 0], ["Rh", "1b", 0, 0, 0.5], ["Pd", "1c", "1/3", "2/3", 0], ["Pd", "1f", "2/3", "1/3", 0.5], ["Ga", "3k", 0.0609, 0.6641, 0.5]]}}, "notes_on_the_results": {"notes": ["The formation energy is relative to hcp Hf, fcc Rh, fcc Pd (ferromagnetic in r²SCAN, unlike the real metal; the moments lower that metal by about 10 meV per Pd atom) and α-Ga.", "No lower state came from starting with parallel spins.", "Its electrons could fill whole bands, but these overlap the next by at least 1.34 eV."]}, "run_times": {"relaxation_and_ground_state": ["The learned potential PET-MAD, first guess at the structure, which DFT may not use (9 atoms): 14 s on 4 vCPUs (AMD EPYC).", "r²SCAN single point, 5 runs (9 atoms): from 17 s (275 k-points, light settings) to 32 s (275 k-points, spin-polarised, light settings) on 4 vCPUs (AMD EPYC), summing to 2.1 min.", "r²SCAN relaxation, 2 runs (9 atoms, 4 steps): 9 s (275 k-points) and 17 s (735 k-points) on 16 vCPUs (AMD EPYC).", "r²SCAN single point with band energies (9 atoms, 432 k-points, bands at 181 k-points): 15 s on 16 vCPUs (AMD EPYC).", "r²SCAN single point with density of states (9 atoms, 144 k-points, 1,152-point k-mesh for the density of states): 27 s on 4 vCPUs (AMD EPYC).", "r²SCAN+SOC single point with density of states (9 atoms, 144 k-points, 1,152-point k-mesh for the density of states): 28 s on 16 vCPUs (AMD EPYC).", "Together these used 29 vCPU-minutes."]}}